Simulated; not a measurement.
{"formula": "K2InP2S7", "space_group": "C2/m", "property": "phonon spectrum", "method": {"name": "harmonic phonons by finite displacements in r²SCAN+rVV10", "program": "Our DFT code for the forces and phonopy 4.13 for the interpolation, with our own scripts for the force constants and sums", "known_error": "In our tests of r²SCAN, 11 of 136 crystals with a measured structure had an imaginary mode, and in 7 crystals whose lowest mode was at 20i to 73i cm⁻¹, VASP's lay within 9 cm⁻¹ of it."}, "notes": ["The LO–TO splitting is from Born charges and ε∞ found by perturbation theory in our DFT code with r²SCAN.", "The optical frequencies at Γ are without the shift of the longitudinal modes.", "The zone's boundary is listed only where a wave doubles the cell.", "A negative frequency is an imaginary one.", "Wavevectors q are in the reciprocal axes of the conventional cell.", "The remaining notes are on the crystal's structure and ground state.", "The gap in r²SCAN+rVV10 is typically 20 to 30% too narrow, by our tests."], "caution": "Some of these results are doubtful; see the notes after them.", "structure": {"cell": {"a": 14.069, "b": 10.632, "c": 8.605, "beta": 109.15}, "sites": [["K", "8j", 0.1713, 0.2157, 0.6592], ["In", "4g", 0, 0.3116, 0], ["P", "4i", 0.0625, 0, 0.9419], ["P", "4i", 0.3893, 0, 0.6801], ["S", "4i", 0.006, 0, 0.6989], ["S", "4i", 0.267, 0, 0.4805], ["S", "4i", 0.3575, 0, 0.9032], ["S", "8j", 0.029, 0.3378, 0.3077], ["S", "8j", 0.1467, 0.1563, 0.0374]], "relaxed_in": "r²SCAN+rVV10", "starting_structure": "a measured one from the Crystallography Open Database"}, "values": {"has_imaginary_modes": null, "highest_frequency_cm-1": 637, "optical_frequencies_at_gamma_cm-1": [23, 47, 51, 54, 63, 66, 69, 76, 76, 80, 86, 90, 91, 91, 93, 95, 96, 99, 101, 109, 113, 120, 122, 125, 127, 131, 134, 134, 134, 138, 155, 161, 161, 163, 167, 176, 183, 200, 216, 225, 227, 239, 249, 252, 253, 275, 275, 282, 288, 290, 299, 312, 319, 320, 368, 412, 414, 447, 504, 507, 534, 534, 546, 549, 567, 608, 613, 625, 633], "highest_longitudinal_frequency_at_gamma_cm-1": 636, "frequencies_at_zone_boundary_cm-1": {"q = (0, 0, 1/2)": [11, 22, 37, 38, 42, 46, 59, 59, 62, 66, 76, 78, 79, 86, 88, 90, 91, 96, 99, 102, 105, 107, 108, 112, 115, 123, 127, 130, 134, 135, 135, 138, 141, 142, 158, 162, 162, 163, 177, 182, 203, 212, 223, 227, 241, 250, 250, 251, 270, 278, 285, 288, 295, 297, 313, 315, 332, 368, 412, 415, 448, 503, 513, 531, 532, 547, 555, 561, 612, 620, 633, 635], "q = (1/2, 1/2, 0)": [16, 34, 34, 35, 53, 57, 59, 64, 66, 70, 71, 76, 77, 85, 87, 91, 92, 93, 99, 99, 102, 103, 110, 112, 114, 118, 125, 129, 131, 136, 137, 140, 144, 154, 160, 164, 165, 169, 170, 184, 198, 215, 229, 232, 239, 249, 252, 263, 270, 276, 281, 288, 289, 301, 313, 318, 321, 366, 412, 414, 448, 505, 505, 534, 545, 548, 560, 563, 614, 616, 621, 632], "q = (1/2, 1/2, 1/2)": [19, 34, 38, 45, 48, 52, 62, 64, 69, 72, 75, 80, 83, 86, 86, 91, 94, 95, 100, 102, 103, 104, 109, 111, 114, 116, 123, 131, 133, 134, 136, 137, 140, 144, 152, 161, 164, 171, 172, 182, 201, 211, 229, 230, 241, 248, 250, 261, 264, 278, 285, 288, 296, 297, 312, 313, 331, 366, 412, 415, 449, 504, 510, 529, 545, 552, 554, 558, 613, 613, 624, 634], "q = (1, 0, 1/2)": [30, 31, 40, 44, 52, 55, 58, 66, 74, 74, 75, 80, 85, 88, 92, 93, 95, 97, 102, 103, 104, 108, 109, 110, 110, 115, 116, 117, 123, 130, 140, 140, 145, 146, 155, 162, 164, 166, 176, 185, 201, 210, 224, 228, 242, 249, 250, 250, 270, 276, 286, 288, 295, 297, 312, 315, 329, 364, 412, 415, 451, 505, 514, 531, 534, 539, 555, 569, 605, 618, 621, 637], "q = (1, 0, 0)": [32, 36, 40, 44, 47, 54, 56, 61, 68, 72, 76, 76, 77, 80, 86, 89, 96, 98, 100, 103, 107, 108, 111, 112, 115, 116, 119, 120, 127, 132, 134, 142, 145, 156, 160, 160, 165, 167, 175, 186, 199, 214, 225, 228, 241, 248, 254, 255, 274, 275, 281, 290, 290, 298, 315, 319, 322, 365, 412, 414, 450, 507, 510, 534, 536, 538, 548, 573, 616, 618, 622, 632]}, "dispersion_cm-1": {"(ζ, 0, 0)": {"ζ = 0": [0, 0, 0, 23, 47, 51, 54, 63, 66, 69, 76, 76, 80, 86, 90, 91, 91, 93, 95, 97, 99, 103, 109, 113, 120, 125, 127, 130, 134, 134, 135, 138, 144, 155, 161, 161, 163, 167, 176, 183, 201, 216, 225, 227, 239, 250, 252, 253, 275, 275, 282, 288, 289, 299, 314, 319, 323, 368, 412, 414, 450, 504, 508, 534, 534, 546, 549, 567, 613, 622, 626, 633], "ζ = 1/2*": [23, 25, 34, 35, 46, 53, 57, 64, 64, 71, 71, 76, 79, 85, 85, 87, 92, 94, 97, 103, 104, 105, 109, 112, 118, 119, 126, 127, 129, 133, 135, 138, 144, 155, 160, 160, 165, 166, 175, 185, 200, 216, 225, 227, 240, 249, 253, 253, 274, 275, 281, 289, 290, 299, 314, 319, 322, 367, 412, 414, 450, 505, 509, 534, 535, 542, 548, 571, 614, 620, 624, 633], "ζ = 1": [32, 36, 40, 44, 47, 54, 56, 61, 68, 72, 76, 76, 77, 80, 86, 89, 96, 98, 100, 103, 107, 108, 111, 112, 115, 116, 119, 120, 127, 132, 134, 142, 145, 156, 160, 160, 165, 167, 175, 186, 199, 214, 225, 228, 241, 248, 254, 255, 274, 275, 281, 290, 290, 298, 315, 319, 322, 365, 412, 414, 450, 507, 510, 534, 536, 538, 548, 573, 616, 618, 622, 632]}, "(0, ζ, 0)": {"ζ = 0": [0, 0, 0, 23, 48, 51, 54, 63, 66, 69, 76, 76, 80, 86, 90, 91, 91, 95, 95, 96, 99, 101, 109, 113, 121, 122, 127, 131, 134, 135, 135, 135, 150, 159, 161, 161, 163, 167, 176, 183, 200, 216, 227, 232, 239, 249, 253, 259, 275, 276, 282, 288, 289, 303, 312, 319, 320, 368, 412, 414, 447, 504, 507, 534, 546, 549, 566, 572, 608, 613, 625, 633], "ζ = 1/6*": [-4, 9, 23, 25, 48, 52, 53, 60, 65, 69, 75, 77, 83, 84, 89, 91, 91, 94, 96, 96, 99, 102, 110, 114, 121, 121, 125, 129, 134, 134, 136, 136, 150, 158, 161, 162, 163, 166, 175, 183, 199, 216, 227, 232, 239, 249, 252, 260, 275, 275, 282, 289, 289, 303, 312, 318, 320, 368, 412, 414, 447, 504, 506, 534, 546, 549, 565, 572, 608, 613, 625, 633], "ζ = 1/2*": [14, 26, 36, 45, 52, 56, 61, 62, 63, 70, 73, 73, 78, 81, 86, 88, 92, 94, 98, 102, 105, 105, 111, 112, 117, 119, 120, 123, 132, 136, 136, 137, 148, 154, 161, 163, 165, 169, 170, 184, 198, 215, 230, 232, 239, 249, 252, 263, 269, 276, 281, 288, 291, 301, 312, 318, 321, 366, 412, 414, 448, 505, 506, 534, 545, 549, 555, 572, 612, 614, 622, 631], "ζ = 1": [32, 36, 40, 44, 47, 54, 56, 61, 68, 72, 76, 76, 77, 80, 86, 89, 96, 98, 100, 103, 107, 108, 111, 112, 115, 116, 119, 120, 127, 132, 134, 142, 145, 156, 160, 160, 165, 167, 175, 186, 199, 214, 225, 228, 241, 248, 254, 255, 274, 275, 281, 290, 290, 298, 315, 319, 322, 365, 412, 414, 450, 507, 510, 534, 536, 538, 548, 573, 616, 618, 622, 632]}, "(0, 0, ζ)": {"ζ = 0": [0, 0, 0, 23, 47, 51, 54, 63, 66, 69, 76, 76, 81, 86, 90, 91, 91, 93, 95, 99, 101, 109, 109, 113, 120, 125, 125, 127, 134, 134, 135, 135, 138, 155, 161, 161, 165, 167, 176, 183, 203, 216, 225, 227, 240, 250, 252, 253, 275, 275, 282, 288, 289, 299, 313, 319, 329, 368, 412, 415, 447, 504, 511, 534, 534, 546, 549, 567, 613, 623, 633, 634], "ζ = 1/4": [-6, 21, 26, 34, 43, 49, 57, 62, 62, 68, 72, 76, 78, 87, 88, 90, 92, 97, 101, 101, 103, 104, 110, 110, 118, 124, 125, 129, 134, 134, 135, 136, 140, 148, 159, 162, 164, 165, 177, 183, 203, 214, 224, 227, 241, 250, 251, 252, 272, 277, 284, 288, 292, 298, 313, 317, 331, 368, 412, 415, 447, 504, 512, 533, 533, 547, 551, 565, 612, 621, 633, 635], "ζ = 1/2": [11, 22, 37, 38, 42, 46, 59, 59, 62, 66, 76, 78, 79, 86, 88, 90, 91, 96, 99, 102, 105, 107, 108, 112, 115, 123, 127, 130, 134, 135, 135, 138, 141, 142, 158, 162, 162, 163, 177, 182, 203, 212, 223, 227, 241, 250, 250, 251, 270, 278, 285, 288, 295, 297, 313, 315, 332, 368, 412, 415, 448, 503, 513, 531, 532, 547, 555, 561, 612, 620, 633, 635]}}, "density_of_states": {"bin_width_cm-1": 40, "percent_of_modes": [4, 13, 19, 12, 8, 5, 8, 8, 1, 1, 3, 1, 3, 6, 1, 6], "percent_imaginary": "<0.1"}, "mean_frequency_cm-1": null, "zero_point_energy_meV_per_atom": null, "vibrational_entropy_J_per_K_mol_atoms": null, "isochoric_heat_capacity_J_per_K_mol_atoms": null}, "ground_state": {"method": "r²SCAN+rVV10", "program": "our DFT code", "energy_above_hull_meV_per_atom": 0, "magnetic_order": "none"}, "notes_on_the_results": {"notes": ["The force constants are from frozen waves at 6 distinct wavevectors, on a superlattice that is at least 17 Å across. One more wave was calculated, where the interpolation was imaginary.", "It isn't settled whether any mode is imaginary. The lowest calculated mode is 6i cm⁻¹ at q = (0, 0, 1/4). That mode's stiffness is within the calculation's noise of zero. It has 52% of its kinetic energy on S, 19% on In and 19% on K, and moves the atoms mostly along b. S moves furthest.", "The sums over the modes don't count as values, since they need every mode to be real, which is in doubt. With every imaginary mode taken as a real one of the same size, the sums over the zone give a mean frequency of 230 cm⁻¹, a zero-point energy of 42.7 meV per atom, and at 298 K an entropy of 31.7 and a heat capacity of 21.8 J/(K·mol of atoms). The lowest gap in the spectrum runs from 186 to 198 cm⁻¹.", "The dispersion's lines are in the reciprocal axes of the conventional cell, and run from Γ up to the wave that doubles the primitive cell. A point with * is interpolated, which is least sure for the lowest branches, and can make a real mode imaginary. At ζ = 0 the longitudinal modes have their shift for that direction. A mode with * that lies below the lowest calculated one may be the interpolation's own error. Here the interpolation may well make the lowest modes too soft."]}, "run_times": {"this_property": ["Our DFT code, r²SCAN+rVV10 single point, 202 runs: from 14 s (24 atoms, 4×4×4 k-mesh) to 83 s (96 atoms, 15 k-points) on 16 vCPUs, summing to 2.1 h.", "Our DFT code, r²SCAN DFPT permittivity and Born charges with their ground state (24 atoms, 30 k-points, further k-points of its own for the field's response): 32 s on 16 vCPUs (AMD EPYC).", "phonopy, phonon spectrum and thermal properties from given force constants (24 atoms): 7 s on 4 vCPUs (AMD EPYC).", "phonopy, phonon density of states from given force constants (24 atoms): 3 s on 4 vCPUs (AMD EPYC).", "phonopy, phonon dispersion from given force constants (24 atoms): 2 s on 4 vCPUs (AMD EPYC).", "Together these used 34 vCPU-hours."]}}